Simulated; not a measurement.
{"formula": "Rb6InBi3", "space_group": "P2_1/m", "property": "electric field gradients and quadrupole couplings", "method": {"name": "r²SCAN+rVV10", "program": "dft", "known_error": "In our tests on 74 crystals, 83 quadrupole couplings of various elements lay typically 10% from the measured ones, and within 25% four times in five, though small ones can be far off."}, "notes": ["The gradients are for atoms at rest. Vzz is the tensor's principal value of largest size. A coupling is the size of eQVzz/h, for the isotope's tabulated quadrupole moment Q (Stone, IAEA, INDC(NDS)-0833, 2021, and for Bi arXiv:2503.19488). A site's number counts its element's sites in the structure's order. The gradients are calculated with harder PAW data than usual, which can change the gradients at elements other than Bi by about a tenth.", "Spin–orbit coupling is left out, which can move the gradients at and beside In and Bi. In our tests it moved some heavy elements' by next to nothing, and Bi's in Bi₂Se₃ by over half.", "The remaining notes are on the crystal's structure and ground state.", "The ground state's two gaps alone don't show whether spin–orbit coupling has inverted the bands.", "Without spin–orbit coupling, the gap in r²SCAN+rVV10 of a compound of Pb, Bi or Po can be far wider than the real one, as it is in PbTe and Bi₂Te₃.", "With spin–orbit coupling a gap in r²SCAN+rVV10 is usually too narrow, unless the bands are inverted, so it needn't be nearer the real one than the gap without."], "caution": "Some of these results are doubtful; see the notes after them.", "structure": {"cell": {"a": 10.939, "b": 6.349, "c": 12.734, "beta": 100.92}, "sites": [["Rb", "2e", 0.0351, 0.25, 0.0765], ["Rb", "2e", 0.0546, 0.25, 0.4569], ["Rb", "2e", 0.3672, 0.25, 0.9823], ["Rb", "2e", 0.3763, 0.25, 0.3273], ["Rb", "2e", 0.4143, 0.25, 0.6332], ["Rb", "2e", 0.7427, 0.25, 0.2147], ["In", "2e", 0.8235, 0.25, 0.7203], ["Bi", "2e", 0.0858, 0.25, 0.7763], ["Bi", "2e", 0.6692, 0.25, 0.8819], ["Bi", "2e", 0.7094, 0.25, 0.4999]], "relaxed_in": "r²SCAN+rVV10", "starting_structure": "a guess, made by putting other elements into another crystal's structure, and relaxing or resizing it with learned potentials"}, "values": {"sites": {"Rb1": {"Vzz_1e21_V_per_m2": -1.9, "asymmetry": 0.95, "isotope": "87Rb", "quadrupole_coupling_size_MHz": 6.15, "highest_NQR_line_MHz": 3.5}, "Rb2": {"Vzz_1e21_V_per_m2": -1.57, "asymmetry": 0.59, "isotope": "87Rb", "quadrupole_coupling_size_MHz": 5.06, "highest_NQR_line_MHz": 2.67}, "Rb3": {"Vzz_1e21_V_per_m2": 1.38, "asymmetry": 0.41, "isotope": "87Rb", "quadrupole_coupling_size_MHz": 4.44, "highest_NQR_line_MHz": 2.28}, "Rb4": {"Vzz_1e21_V_per_m2": 4.03, "asymmetry": 0.64, "isotope": "87Rb", "quadrupole_coupling_size_MHz": 13.0, "highest_NQR_line_MHz": 6.94}, "Rb5": {"Vzz_1e21_V_per_m2": -2.02, "asymmetry": 0.22, "isotope": "87Rb", "quadrupole_coupling_size_MHz": 6.53, "highest_NQR_line_MHz": 3.29}, "Rb6": {"Vzz_1e21_V_per_m2": 4.43, "asymmetry": 0.26, "isotope": "87Rb", "quadrupole_coupling_size_MHz": 14.3, "highest_NQR_line_MHz": 7.23}, "In": {"Vzz_1e21_V_per_m2": 21.3, "asymmetry": 0.2, "isotope": "115In", "quadrupole_coupling_size_MHz": 397, "highest_NQR_line_MHz": 65.9}, "Bi1": {"Vzz_1e21_V_per_m2": 47.3, "asymmetry": 0.82, "Vzz_axis": "towards a neighbouring In", "isotope": "209Bi", "quadrupole_coupling_size_MHz": 483, "highest_NQR_line_MHz": 75.9}, "Bi2": {"Vzz_1e21_V_per_m2": 42.7, "asymmetry": 0.5, "Vzz_axis": "towards a neighbouring In", "isotope": "209Bi", "quadrupole_coupling_size_MHz": 436, "highest_NQR_line_MHz": 71.2}, "Bi3": {"Vzz_1e21_V_per_m2": 52.1, "asymmetry": 0.71, "Vzz_axis": "towards a neighbouring In", "isotope": "209Bi", "quadrupole_coupling_size_MHz": 532, "highest_NQR_line_MHz": 85.0}}}, "ground_state": {"method": "r²SCAN+rVV10", "program": "dft", "energy_above_hull_meV_per_atom": 0, "magnetic_order": "none"}, "notes_on_the_results": {"notes": ["By Löwdin's projections, Bi1's p orbital along the axis of Vzz holds 1.19 electrons, and the two across it 1.57 each on average; Bi2's p orbital along the axis of Vzz holds 1.21 electrons, and the two across it 1.57 each on average; Bi3's p orbital along the axis of Vzz holds 1.20 electrons, and the two across it 1.60 each on average. These counts move charge from anions to cations, so they compare only between sites with like neighbours, and to about 0.03 electron. In our tests such counts followed large changes of a gradient, but not always those of about 10%.", "Where the asymmetry is near 1, Vzz's sign and axis say little."]}, "run_times": {"this_property": ["r²SCAN+rVV10 single point with electric field gradients (20 atoms, 50 k-points, 800 eV cutoff): 87 s on 16 vCPUs (Intel Xeon).", "r²SCAN+rVV10 single point (20 atoms, 50 k-points): 40 s on 16 vCPUs (Intel Xeon).", "Together these used 34 vCPU-minutes."]}}